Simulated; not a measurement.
{"formula": "CoRhTeO6", "space_group": "P-31c", "property": "plasma frequency and Fermi velocity", "method": {"name": "r²SCAN+U (U = 2.3 eV on Co)", "program": "The DFT code and BoltzTraP2 26.3.1", "known_error": "In our tests on 28 metals, its plasma frequencies missed the measured ones by 13% in the median and were mostly too high, most of all in the magnets Fe and FeSn, at 1.7 and 2.6 times the measured."}, "notes": ["BoltzTraP2 interpolated the bands from 2186 irreducible k-points. The sums over the Fermi surface are at 300 K, without spin–orbit coupling. The plasma frequency is Drude's, unscreened. All electrons are taken to have one mean free path λ, which isn't calculated. Correlations that make electrons heavier are left out.", "These figures depend on the U, and this method can leave a real Mott insulator metallic.", "These are the figures of the magnetic order that is given, and can change much with that order.", "The remaining notes are on the crystal's structure and ground state.", "The magnetic orders were compared without spin–orbit coupling, which is strong on Rh, and can change which is lowest.", "r²SCAN+U can choose the wrong magnetic order, or give one to a crystal that really has none."], "caution": "The crystal's structure or ground state is in some doubt; see the notes after the results.", "structure": {"cell": {"a": 5.115, "c": 8.774}, "sites": [["Co", "2b", 0, 0, 0], ["Rh", "2c", "1/3", "2/3", 0.25], ["Te", "2d", "2/3", "1/3", 0.25], ["O", "12i", 0.0064, 0.3516, 0.6313]], "relaxed_in": "r²SCAN+U (U = 2.3 eV on Co)", "starting_structure": "a calculated one from the Alexandria database"}, "values": {"plasma_frequency_eV": 1.27, "rms_fermi_velocity_1e5_m_per_s": 1.17, "resistivity_times_mean_free_path_1e-16_ohm_m2": 40.5, "lowest_plasma_frequency_eV": 0.82, "highest_plasma_frequency_eV": 1.44, "resistivity_times_mean_free_path_along_best_axis_1e-16_ohm_m2": 33.9, "resistivity_times_mean_free_path_along_worst_axis_1e-16_ohm_m2": 66.3, "spin_polarisation_of_current_percent": -100}, "ground_state": {"method": "r²SCAN+U", "program": "dft", "energy_above_hull_meV_per_atom": 64, "magnetic_order": "ferromagnetic", "kind_of_order_is_decided_in_this_method": false}, "notes_on_the_results": {"notes": ["The plasma frequency is 1.44 eV in the ab plane and 0.82 along c, with a root mean square of 1.27.", "The resistivity times λ is 33.9 × 10⁻¹⁶ Ω m² in the ab plane and 66.3 along c, with a harmonic mean of 40.5.", "The mean plasma frequency is 0.01 eV for the majority spin and 1.27 eV for the minority spin, which add in squares. In these sums the two spins have 0.00 and 0.49 states per eV and atom. With one relaxation time, the current's spin polarisation is 100%, in favour of the minority spin.", "The remaining notes are on the crystal's structure and ground state.", "The magnetic order is undecided, since the lowest states are too close to rank with confidence.", "The crystal comes out as a metal with its U, which suits insulators: a U favours moments, and an order of charges or orbitals that would open a gap can be missed."]}, "run_times": {"this_property": ["r²SCAN+U single point with band energies, 12 runs (18 atoms, 432 k-points, spin-polarised): from 50 s (bands at 109 k-points) to 89 s (bands at 388 k-points) on 16 vCPUs (AMD EPYC), summing to 13 min.", "BoltzTraP2, band interpolation and Boltzmann transport, 4 runs (18 atoms, 10 bands): from 4 s (109 irreducible k-points) to 22 s (2,186 irreducible k-points) on 4 vCPUs (Intel Xeon), summing to 39 s.", "Together these used 3.5 vCPU-hours."]}}